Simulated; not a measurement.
{"formula": "CrV2O7", "space_group": "Pa-3", "property": "Bader charges", "method": {"name": "r²SCAN+U (U = 1 eV on Cr and 1 eV on V), with Bader's analysis of the density", "program": "our DFT code", "known_error": "In our tests on over 100 crystals, our DFT code's and VASP's mean charges of an element differed by 0.01 e in the median, and by about 0.3 e at most, in perchlorates, where our DFT code's match a calculation with all the electrons."}, "notes": ["Sites are numbered by element in the order of the structure's list, and are given only where an element's atoms differ by 0.05 e or more.", "A Bader charge is not an oxidation state: in a salt it's usually smaller, and in an alloy it also counts how the atoms share the space.", "Our own script averages the atoms' charges, and gives any maximum of the density on a bond between two like atoms of a non-metal or metalloid to those atoms.", "The remaining notes are on the crystal's structure and ground state.", "r²SCAN+U can choose the wrong magnetic order, or give one to a crystal that really has none."], "values": {"mean_charges_e": {"Cr": 2.19, "V": 2.33, "O": -0.98}, "charges_of_unlike_sites_e": {"O1": -1.05, "O2": -0.97}, "mean_basin_volumes_Å3": {"Cr": 6.6, "V": 7.8, "O": 17.4}}, "structure": {"cell": {"a": 8.408}, "sites": [["Cr", "4a", 0, 0, 0], ["V", "8c", 0.3786, 0.3786, 0.3786], ["O", "4b", 0.5, 0.5, 0.5], ["O", "24d", 0.0647, 0.6872, 0.396]], "relaxed_in": "r²SCAN+U (U = 1 eV on Cr and 1 eV on V)", "starting_structure": "a calculated one from the Materials Project"}, "ground_state": {"method": "r²SCAN+U", "program": "our DFT code", "energy_above_hull_meV_per_atom": 62, "magnetic_order": "ferromagnetic"}, "notes_on_the_results": {"notes": ["The basins leave out 3% of the cell, where the density is under 0.001 electrons per bohr³.", "The remaining notes are on the crystal's structure and ground state.", "In our tests on oxides of tetravalent or pentavalent Cr, so narrow a gap in r²SCAN with a U was typically a quarter of HSE06's. So it may be several times too narrow, though the only one that we could set against measurement was too wide."]}, "run_times": {"this_property": ["Our DFT code, r²SCAN+U single point with Bader charges (40 atoms, 128 k-points, spin-polarised): 57 s on 16 vCPUs (AMD EPYC)."]}}